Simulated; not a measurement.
{"material": "amorphous As₃₆Ga₂₈S₃₆", "nominal_atomic_percent": {"As": 36.0, "Ga": 28.0, "S": 36.0}, "how_its_cells_were_made": "A learned potential (a NEP) cooled 6 melts of about 100 atoms (starting temperature 1200 K) at 0.7 K/ps, under 0.3 GPa, and another, PET-MAD, annealed them. VASP, in r²SCAN+rVV10 without spin, then relaxed each glass's atoms and volume at 0 K. The melts were cooled under a load, which was chosen to bring six trial glasses near their measured densities. So fast a quench leaves more disorder than a real glass has, and the composition may really crystallise or unmix.", "cell": "Number 6 of 6. One cell's values scatter about the glass's.", "atoms_in_the_cell": {"As": 36, "Ga": 28, "S": 36}, "structure": {"method": "A learned potential's quench, last relaxed in r²SCAN+rVV10 by our DFT code.", "cubic_cell_side_angstrom": 13.374, "positions_angstrom": {"As": [[0.53, 0.93, 9.16], [2.76, 6.27, 0.18], [12.62, 7.06, 7.69], [0.3, 9.36, 10.68], [0.28, 5.71, 9.45], [10.51, 7.7, 8.8], [7.47, 11.52, 3.96], [10.95, 7.39, 11.21], [0.02, 7.06, 11.51], [1.01, 1.44, 2.96], [7.04, 11.3, 8.59], [11.12, 0.03, 5.45], [10.18, 3.16, 3.14], [5.81, 1.72, 8.37], [0.18, 12.64, 10.95], [5.8, 12.85, 7.09], [3.06, 11.36, 9.07], [8.65, 1.32, 3.17], [0.36, 3.12, 11.84], [2.2, 2.27, 10.47], [4.4, 8.65, 8.39], [0.79, 4.7, 0.38], [2.13, 3.27, 1.82], [11.19, 10.1, 8.41], [12.14, 3.85, 10.0], [1.59, 12.97, 5.79], [4.48, 9.81, 6.19], [2.06, 11.07, 11.28], [12.14, 1.94, 4.15], [7.85, 1.61, 5.38], [2.59, 0.17, 8.04], [0.21, 9.31, 8.2], [8.01, 12.66, 6.07], [10.25, 5.03, 11.17], [3.72, 7.48, 6.35], [12.85, 11.92, 6.37]], "Ga": [[1.03, 8.49, 2.32], [13.26, 0.84, 12.86], [5.79, 4.03, 7.5], [6.22, 8.32, 11.85], [7.61, 7.23, 2.19], [4.86, 3.55, 4.02], [4.97, 5.13, 0.18], [2.69, 10.95, 4.92], [1.6, 4.93, 3.53], [12.25, 9.96, 0.84], [6.58, 9.51, 5.02], [5.26, 11.56, 10.25], [5.87, 6.7, 5.46], [6.38, 12.3, 13.1], [5.1, 5.36, 10.26], [9.56, 10.41, 3.41], [12.5, 10.33, 4.57], [8.06, 13.18, 9.75], [10.53, 7.56, 3.03], [11.58, 11.06, 10.7], [6.74, 7.83, 8.52], [9.43, 0.2, 12.83], [10.21, 3.0, 0.7], [9.49, 2.47, 7.05], [12.48, 3.85, 5.84], [1.9, 3.9, 8.66], [4.55, 13.25, 2.97], [6.94, 1.99, 1.48]], "S": [[6.57, 4.5, 5.41], [5.84, 7.89, 3.44], [4.35, 7.36, 10.97], [8.0, 2.02, 8.94], [9.07, 5.88, 3.29], [6.19, 0.16, 11.2], [10.69, 8.92, 4.93], [10.09, 13.23, 10.71], [5.96, 4.02, 2.04], [7.67, 7.92, 6.37], [8.31, 12.16, 0.76], [11.59, 11.34, 2.68], [3.24, 4.67, 5.01], [1.07, 0.02, 1.26], [10.75, 10.54, 12.7], [6.79, 6.69, 0.07], [4.54, 1.35, 4.57], [11.07, 0.93, 7.48], [1.11, 9.2, 4.5], [12.31, 7.72, 1.64], [10.55, 4.46, 6.93], [3.84, 5.01, 8.31], [8.27, 2.32, 12.99], [9.09, 8.92, 1.7], [7.86, 8.62, 10.36], [11.27, 0.93, 0.6], [5.05, 3.75, 11.79], [12.94, 5.46, 4.29], [5.16, 0.59, 0.94], [1.11, 9.98, 0.67], [2.58, 6.84, 2.39], [10.93, 4.94, 13.31], [3.72, 11.26, 2.91], [7.01, 5.46, 8.93], [0.91, 2.94, 6.89], [5.23, 10.42, 12.4]]}}, "density": {"method": "The volume that VASP's r²SCAN+rVV10 gave after the learned potential's quench.", "known_error": "It was about 4% under the measured density in 32 chalcogenide glasses and films.", "g_per_cm3": 4.03}, "thermal_conductivity": {"method": "Calculated by the harmonic theory of Allen and Feldman, in r²SCAN+rVV10 without spin, by our plane-wave PAW DFT code. That relaxed the cell's atoms again at its volume, to 0.003 eV/Å, and found its force constants by perturbation theory, at 420 eV and Γ. They were interpolated to 4×4×4 wavevectors. The long-ranged forces of the Born charges are left out in this cell, where the filled and empty levels at that k-point, which may be a defect's, lie within 0.5 eV, and the levels there are smeared by 0.05 eV. A mode's diffusivity sums its couplings to the others by the heat flux, and we gave that sum's delta function a Gaussian's standard deviation of 0.61 meV, which is four spacings of the lower half of the modes. The modes have Bose–Einstein statistics, and the structure is frozen at every temperature. Anharmonicity, the long free paths of sound waves, any electrons' heat and a film's interfaces are left out.", "known_error": "It usually reads low, and it failed its check on changes. For about 35 chalcogenide glasses and films at room temperature, it gave a median of about 0.75 of the measured value, and 0.6 to 1.15 for eight in ten. Most bulk selenides read about 0.7, as did Ge₂Sb₂Te₅, the best-measured film, while one laboratory's films and two Te-rich glasses mostly read high. It followed the changes among bulk Ge–Ga–Se glasses, but among like tellurides it did worse than assuming none. Other temperatures are unchecked, and many such glasses soften or crystallise below 600 K.", "at_300_k_w_per_m_k": 0.233, "along_x_y_and_z_at_300_k_w_per_m_k": [0.219, 0.238, 0.243], "by_temperature_w_per_m_k": {"100 K": 0.195, "150 K": 0.216, "200 K": 0.225, "250 K": 0.23, "300 K": 0.233, "400 K": 0.236, "500 K": 0.238, "600 K": 0.239}}, "run_times": ["r²SCAN+rVV10 relaxation, perturbation theory and Allen–Feldman sums in our DFT code (100 atoms): 825 s on 16 vCPUs (AMD EPYC)."]}